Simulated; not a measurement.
{"formula": "YSc5Rh4", "space_group": "P4/mmm", "property": "relaxed structure and formation energy", "method": {"name": "r²SCAN", "program": "our DFT code", "known_error": "On alloys and other crystals with few anions or none in our tests, it missed measured formation enthalpies by 0.05 eV per atom and volumes by 1.5% on average. Its competing phases and elements may have used any of our builds. Put on one zero, their energies agreed within 0.13 meV per atom in nine of ten, but about one magnetic run in fifty ended in another state."}, "notes": ["A learned potential took the relaxation's first steps, and DFT finished it. No distortion of lower symmetry was looked for, except any that an order of spins or orbitals brings, so the crystal may be unstable against one.", "The hull is built from a list of measured and predicted phases of these elements, in the same method. Most of those were relaxed by a learned potential and then loosely by DFT, which in a few left the potential's cell as it was.", "In our tests the cohesive energies of 22 transition metals missed by 0.4 eV per atom on average, and a compound carries its elements' errors in proportion.", "The states at the Fermi level are averaged over about 0.1 eV.", "A label such as Sc1 counts that element's sites, in the structure's order.", "The formation energy is relative to hcp Y (ferromagnetic in r²SCAN, unlike the real metal; the moments lower that metal by about 40 meV per Y atom), hcp Sc (ferromagnetic in r²SCAN, unlike the real metal; the moments lower that metal by about 40 meV per Sc atom) and fcc Rh.", "Our list of phases has no other structure of this formula, so none was compared."], "structure": {"cell": {"a": 3.204, "c": 18.523}, "sites": [["Y", "1a", 0, 0, 0], ["Sc", "1d", 0.5, 0.5, 0.5], ["Sc", "2h", 0.5, 0.5, 0.1514], ["Sc", "2h", 0.5, 0.5, 0.3254], ["Rh", "2g", 0, 0, 0.2357], ["Rh", "2g", 0, 0, 0.4124]], "relaxed_in": "r²SCAN", "before_relaxation": {"source": "a calculated one from the Alexandria database", "space_group": "P4/mmm", "cell": {"a": 3.228, "c": 18.3}, "sites": [["Y", "1a", 0, 0, 0], ["Sc", "1d", 0.5, 0.5, 0.5], ["Sc", "2h", 0.5, 0.5, 0.1467], ["Sc", "2h", 0.5, 0.5, 0.3221], ["Rh", "2g", 0, 0, 0.2316], ["Rh", "2g", 0, 0, 0.4109]]}}, "values": {"formation_energy_eV_per_atom": -0.823, "energy_above_hull_meV_per_atom": 43, "cohesive_energy_eV_per_atom": 5.43, "band_gap_eV": 0.0, "states_at_fermi_level_per_eV_per_atom": 0.68, "unenhanced_sommerfeld_coefficient_mJ_per_K2_per_mol_of_atoms": 1.61, "density_g_per_cm3": 6.34, "volume_Å3_per_atom": 19.01, "magnetic_order": "none", "dimensions_of_bonding": 3, "is_polar": false, "nearest_neighbours_Å": {"Sc–Rh": 2.75, "Y–Y": 3.2}, "neighbours": {"Y": "4 Y at 3.20 Å and 8 Sc at 3.61 Å [distorted cuboctahedron]", "Sc1": "8 Rh at 2.79 Å and 6 Sc (4 at 3.20 and 2 at 3.23 Å)", "Sc2": "4 Rh at 2.75 Å, 5 Sc (4 at 3.20 and 1 at 3.22 Å) and 4 Y at 3.61 Å", "Sc3": "8 Rh (4 at 2.78 and 4 at 2.81 Å) and 6 Sc (4 at 3.20, 1 at 3.22 and 1 at 3.23 Å)", "Rh1": "8 Sc (4 at 2.75 and 4 at 2.81 Å) and 5 Rh (4 at 3.20 and 1 at 3.27 Å)", "Rh2": "8 Sc (4 at 2.78 and 4 at 2.79 Å) and 6 Rh (4 at 3.20, 1 at 3.24 and 1 at 3.27 Å)"}, "lowest_mixture_of_other_formulas": [{"formula": "ScRh", "space_group": "Pm-3m", "share_of_atoms": 0.486, "formation_energy_eV_per_atom": -1.075, "structure_is_from": "the Materials Project"}, {"formula": "YScRh", "space_group": "Pnma", "share_of_atoms": 0.3, "formation_energy_eV_per_atom": -0.72, "structure_is_by_analogy": true}, {"formula": "Sc11Rh4", "space_group": "Fm-3m", "share_of_atoms": 0.214, "formation_energy_eV_per_atom": -0.601, "structure_is_by_analogy": true}], "energy_above_that_mixture_meV_per_atom": 43}, "repeats": [{"of": "relaxation and ground state", "report": ["VASP relaxed YSc₅Rh₄ again in r²SCAN, from our DFT code's structure but with its own starting spins, with VASP's own PAW files and energies of the elements. Our DFT code's values are in brackets.", "It has space group P4/mmm, with a = 3.206 Å (3.204 Å), c = 18.520 Å (18.523 Å), and no atom shifted by more than 0.003 Å within the cell.", "Formation energy: −0.824 eV per atom (−0.823).", "Volume: 19.04 Å³ per atom (19.01).", "Gap: 0.00 eV (0.00)."], "run_times": {"this_calculation": ["The learned potential PET-OMat, finite-difference Hessian to precondition DFT's relaxation (10 atoms): 17 s on 4 vCPUs (AMD EPYC)."]}}], "notes_on_the_results": {"notes": ["No lower state came from starting with parallel or opposed spins."]}, "run_times": {"relaxation_and_ground_state": ["The learned potential PET-MAD, first guess at the structure, which DFT may not use (10 atoms): 11 s on 4 vCPUs (AMD EPYC).", "Our DFT code, r²SCAN single point, 9 runs: from 11 s (10 atoms, 162 k-points, light settings) to 40 s (20 atoms, 81 k-points, spin-polarised, light settings) on 4 vCPUs (Intel Xeon), summing to 3.4 min.", "Our DFT code, r²SCAN single point, 3 runs (20 atoms, spin-polarised, light settings): from 13 s (128 k-points) to 24 s (98 k-points) on 16 vCPUs (AMD EPYC), summing to 51 s.", "Our DFT code, r²SCAN relaxation (10 atoms, 196 k-points, 6 steps): 34 s on 4 vCPUs (Intel Xeon).", "Our DFT code, r²SCAN relaxation (10 atoms, 484 k-points, 5 steps): 15 s on 16 vCPUs (AMD EPYC).", "Our DFT code, r²SCAN single point with band energies (10 atoms, 288 k-points, bands at 145 k-points): 9 s on 16 vCPUs (AMD EPYC).", "Together these used 37 vCPU-minutes."]}}